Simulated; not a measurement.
{"formula": "InTe", "space_group": "Fm-3m", "property": "the optical frequencies, with the atoms that move in each", "method": {"name": "lattice dynamics at Γ, starting from the crystal as relaxed in optB88-vdW", "program": "VASP 6.6.1", "run_in": "optB88-vdW", "as_run": ["VASP calculated the vibrations at Γ from displacements in optB88-vdW, for the relaxed crystal."], "in_general": "The harmonic frequencies at the zone centre of the primitive cell are calculated in the ground state's own method and magnetic order, for a metal or an insulator. They leave out the longitudinal shift, anharmonicity and the rest of the zone, so they can't show that a crystal is stable. Against 15 or more crystals' measurements, r²SCAN's and HSE06's highest frequency was typically 2 or 3% off, more if soft. Our DFT code gives the force constants, or VASP the forces on displaced atoms, from which our own scripts take them. The scripts impose the crystal's symmetry and the acoustic sum rule, and find the modes."}, "notes": ["VASP calculated the vibrations at Γ from displacements in optB88-vdW, for the relaxed crystal."], "values": {"lowest_optical_vibration_at_Γ_in_cm⁻¹": 80, "highest_vibration_at_Γ_without_the_longitudinal_shift_in_cm⁻¹": 80}, "structure": {"cell": {"a": 6.287}, "sites": [["In", "4a", 0, 0, 0], ["Te", "4b", 0.5, 0.5, 0.5]], "relaxed_in": "optB88-vdW", "starting_structure": "a measured one from the Crystallography Open Database"}, "notes_on_the_results": {"notes": ["Optical vibrations at Γ in cm⁻¹: 80 (×3). Its kinetic energy is 53% In and 47% Te.", "Each element's frequency in cm⁻¹, if one of its atoms moved in every primitive cell, all in step, with the other atoms held, as a root mean square over sites and directions: In 58 and Te 55. The root mean square of all the frequencies at Γ, with the three acoustic ones as zero, is 57 cm⁻¹."]}, "run_times": {"this_calculation": ["VASP, optB88-vdW forces in one displaced cell for Γ phonons, 2 runs (2 atoms, 15×15×15 k-mesh): 67 to 68 s each on 16 vCPUs."]}}